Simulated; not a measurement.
{"series": "Core levels after adsorption of single atoms on Ru(0001), with a quarter layer of O in hcp hollows (2×2)", "what_changes": "the element", "about": "These values are gathered from the members' own records, and the series may have further members that aren't given here. A pair of members is compared in the methods that have both. The methods disagree on it if two put it in opposite orders, each by more than any stated margin, and it's otherwise too close to tell if one is within that margin. Signs are counted likewise. A percentage is null where the mean size is within the margin. Agreement between methods doesn't show that they're right.", "quantities": [{"quantity": "shift from the substrate's own line, of a surface atom that the species has changed, in eV", "methods_and_checks": ["Plane-wave PAW DFT in VASP 6.6.1, as the difference of total energies with and without a core hole, corrected on a surface for the hole's periodic images. Each functional takes the same structure, which r²SCAN+rVV10 in our DFT code relaxed, mostly from a learned potential's proposal. Each element's binding energies are tied to one measured line, so the functionals' agreement on their size shows little, and it's their changes between members that test them. The runs have a frozen core, and on our test molecules r²SCAN's 2p shifts of Al, Si, P and S were on average 6 to 7% larger than all-electron PySCF's, by up to 0.6 eV, and some metals' were off by as large a share or more. A small shift whose initial- and final-state parts nearly cancel can be off by a larger one. A member with unlike atoms of an element gives the sort that its note names. Unless the quantity names an element, that atom can be of another element from one member to the next, as the one that binds comes first. Outside metals each face has its own zero, its vacuum level, so a change of binding energy between faces includes that of their potentials, and spectra wouldn't show it as it stands. Members can differ in their site and coverage, and their own records have the known errors."], "members": [{"member": "H", "note": "3d5/2 of surface Ru bonded to H, O and 9 Ru", "r²SCAN": 0.08, "RPBE": 0.06, "PBEsol": 0.06}, {"member": "N", "note": "3d5/2 of surface Ru bonded to 9 Ru, and to N of the species", "r²SCAN": -0.08, "RPBE": -0.09, "PBEsol": -0.08}, {"member": "O", "note": "3d5/2 of surface Ru bonded to 9 Ru, and to O of the species", "r²SCAN": 0.1, "RPBE": 0.07, "PBEsol": 0.08}, {"member": "F", "note": "3d5/2 of surface Ru bonded to 9 Ru, and to F of the species; its sort is unchecked against measurements", "r²SCAN": 0.03, "RPBE": 0.04, "PBEsol": 0.07}, {"member": "S", "note": "3d5/2 of surface Ru bonded to O and 9 Ru, and to S of the species", "r²SCAN": 0.22, "RPBE": 0.2, "PBEsol": 0.2}, {"member": "Cl", "note": "3d5/2 of surface Ru bonded to O and 9 Ru, and to Cl of the species", "r²SCAN": 0.22, "RPBE": 0.2, "PBEsol": 0.21}, {"member": "Br", "note": "3d5/2 of surface Ru bonded to O and 9 Ru, and to Br of the species", "r²SCAN": 0.2, "RPBE": 0.18, "PBEsol": 0.19}], "agreement": {"margin": 0.1, "all methods": {"on_each_member's_sign": {"agree": 3, "disagree": 0, "too_close_to_tell": 4}, "on_each_pair's_order": {"agree": 14, "disagree": 0, "too_close_to_tell": 7}}, "RPBE against r²SCAN": {"on_each_member's_sign": {"agree": 3, "disagree": 0, "too_close_to_tell": 4}, "on_each_pair's_order": {"agree": 14, "disagree": 0, "too_close_to_tell": 7}, "mean_difference": -0.0157, "mean_absolute_difference_as_percent_of_the_mean_size": 14.0, "mean_absolute_difference_in_changes_between_members_as_percent_of_their_mean_size": 10.0}, "PBEsol against r²SCAN": {"on_each_member's_sign": {"agree": 3, "disagree": 0, "too_close_to_tell": 4}, "on_each_pair's_order": {"agree": 14, "disagree": 0, "too_close_to_tell": 7}, "mean_difference": -0.00571, "mean_absolute_difference_as_percent_of_the_mean_size": 12.9, "mean_absolute_difference_in_changes_between_members_as_percent_of_their_mean_size": 16.4}}}]}